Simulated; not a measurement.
{"formula": "RbMnZrF7", "space_group": "Cmcm", "property": "magnetic ground state among collinear orders", "method": {"name": "r²SCAN+U (U = 1.7 eV on Mn)", "program": "dft", "known_error": "On oxides and halides with a U in our tests, it told rightly whether a magnet has a net moment or is an antiferromagnet in 158 of 184, missed measured ordered moments by 0.3 μB on average, and gave an order to 10 of 11 that really have none. Its competing phases and elements may have used one too. Put on one zero, their energies agreed within 0.13 meV per atom in nine of ten, but about one magnetic run in fifty ended in another state."}, "notes": ["The moments are spins alone, and a site's is that within a sphere whose radius is about 0.4 of its atom's shortest bond.", "A measured crystal that otherwise matches it is reported with a distortion to a lower symmetry, which the calculated one lacks.", "In our tests on five chlorides and bromides, the gap in r²SCAN with a U was up to 1.5 eV too narrow. We have tested no fluoride, whose gap may be several eV too narrow."], "caution": "Some of these results are doubtful; see the notes after them.", "structure": {"cell": {"a": 6.669, "b": 10.957, "c": 8.31}, "sites": [["Rb", "4a", 0, 0, 0], ["Mn", "4c", 0, 0.3083, 0.25], ["Zr", "4c", 0, 0.6917, 0.25], ["F", "4c", 0, 0.505, 0.25], ["F", "8f", 0, 0.2983, 0.5061], ["F", "8g", 0.1829, 0.8487, 0.25], ["F", "8g", 0.1984, 0.1419, 0.25]], "relaxed_in": "r²SCAN+U (U = 1.7 eV on Mn)", "starting_structure": "a measured one from the Crystallography Open Database"}, "values": {"magnetic_order": "antiferromagnetic", "kind_of_order_is_decided_in_this_method": false, "net_moment_μB_per_formula_unit": 0.0, "site_moments_μB": {"Mn": [4.3, -4.3]}, "list_of_orders": [{"order": "the ground state's order (spins opposed in half of the Mn–Mn pairs at 5.48 Å, half at 5.91 Å and half at 6.41 Å)", "energy_meV_per_magnetic_atom": -0.4}, {"order": "spins opposed in half of the Mn–Mn pairs at 5.48 Å, half at 5.91 Å and all at 6.41 Å", "energy_meV_per_magnetic_atom": -0.3}, {"order": "spins opposed in half of the Mn–Mn pairs at 5.48 Å, half at 5.91 Å and none at 6.41 Å", "energy_meV_per_magnetic_atom": -0.3}, {"order": "spins opposed in half of the Mn–Mn pairs at 5.48 Å, all at 5.91 Å and half at 6.41 Å", "energy_meV_per_magnetic_atom": -0.2}, {"order": "spins opposed in all of the Mn–Mn pairs at 5.48 Å, none at 5.91 Å and all at 6.41 Å", "energy_meV_per_magnetic_atom": -0.1}, {"order": "parallel spins", "energy_meV_per_magnetic_atom": 0}]}, "ground_state": {"method": "r²SCAN+U", "program": "dft", "energy_above_hull_meV_per_atom": 0}, "notes_on_the_results": {"notes": ["By their coarse meshes of k-points, the list's energies can be several meV off.", "The lowest orders that were compared lie within 1 meV per magnetic atom of each other, so in this method the crystal would order only below about 10 K, if at all, unless other pairs of spins couple more strongly.", "The crystal's relaxation began in space group P2_1/m with 20 atoms in the primitive cell, and ended within 0.03 Å of the higher symmetry of space group Cmcm.", "The magnetic order is undecided, since the lowest states are too close to rank with confidence. One of them has a net moment of 5.0 μB per formula unit, and the values are for another. Spins are opposed in half of the Mn–Mn pairs at 5.48 Å and in half at 5.91 Å. The spins form alternating (111) layers, 4.7 Å apart.", "This is the lowest state found from nine collinear starts. The list's distances and energies, per Mn, are from rougher runs with fewer k-points, on the structure relaxed from parallel spins. With the two compared states relaxed and with the full k-points, this state lies 0.4 meV per Mn below parallel spins. The gap depends on the order: in r²SCAN+U and on the same k-points, another state, with a net moment of 5.0 μB per formula unit, has a gap that is 0.28 eV narrower. The list leaves out further states, from −0.2 up."]}}